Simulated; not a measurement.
{"formula": "Ba2PtAu6Bi", "space_group": "C2/m", "property": "Mössbauer parameters", "of": {"nucleus": "197Au"}, "method": {"name": "r²SCAN", "program": "dft", "known_error": "Those of linear gold(I) were 11 to 38% too small, and those of square-planar gold(III) up to 1.9 mm/s off, most of all where the measured one is near zero."}, "notes": ["Spin–orbit coupling is left out, which can move the gradients at and beside Pt, Au and Bi. In our tests it moved some heavy elements' by next to nothing, and Bi's in Bi₂Se₃ by over half.", "The line was fitted to shifts from −1.47 to +2.45 mm/s, so one outside that range may be further off."], "structure": {"cell": {"a": 13.58, "b": 5.562, "c": 9.724, "beta": 134.18}, "sites": [["Ba", "4i", 0.2651, 0, 0.7307], ["Pt", "2a", 0, 0, 0], ["Au", "4i", 0.2441, 0, 0.0882], ["Au", "8j", 0.0077, 0.2484, 0.7683], ["Bi", "2d", 0, 0.5, 0.5]], "relaxed_in": "r²SCAN", "starting_structure": "a calculated one from the Alexandria database"}, "values": {"sites": {"Au1": {"isomer_shift_mm_per_s": null, "quadrupole_splitting_mm_per_s": -2.61, "Vzz_1e21_V_per_m2": -24.5, "asymmetry": 0.17, "Vzz_axis": "at 25° to its shortest bond (to Pt)"}, "Au2": {"isomer_shift_mm_per_s": null, "quadrupole_splitting_mm_per_s": -2.49, "Vzz_1e21_V_per_m2": -23.2, "asymmetry": 0.25, "Vzz_axis": "at 30° to its shortest bond (to Pt)"}}}, "ground_state": {"method": "r²SCAN", "program": "dft", "energy_above_hull_meV_per_atom": 107, "magnetic_order": "none"}, "notes_on_the_results": {"notes": ["The parameters are for atoms at rest. Velocities are for the γ ray of 77.3 keV. The splitting has the sign of eQVzz, for the ground level's tabulated quadrupole moment Q of +547 mb (Stone, IAEA, INDC(NDS)-0833, 2021). A site's number counts its element's sites in the structure's order.", "At Au1 the isomer shift comes out as +3.05 mm/s.", "At Au2 the isomer shift comes out as +2.80 mm/s.", "By Löwdin's projections in the DFT code, Au1's d orbitals hold 9.74 electrons, and dxy + dx²−y² − (dxz + dyz)/2 − dz² is +0.04, with z along the axis of Vzz; Au2's d orbitals hold 9.72 electrons, and dxy + dx²−y² − (dxz + dyz)/2 − dz² is +0.06, with z along the axis of Vzz. These counts move charge from anions to cations, so they compare only between sites with like neighbours, and to about 0.03 electron. A positive imbalance makes Vzz more positive, but uneven p orbitals, which aren't counted, often outweigh it.", "The isomer shift is against a source in Pt, from the density at the nucleus by a straight line that is fitted to the measured shifts of 12 sites. It misses those by nearly a fifth of their range, so the shift isn't given as a value."]}, "run_times": {"this_property": ["r²SCAN single point with electric field gradients (10 atoms, 1,440 k-points): 54 s on 16 vCPUs (Intel Xeon).", "r²SCAN single point with electric field gradients on a coarser k-mesh as a check (10 atoms, 768 k-points): 68 s on 16 vCPUs (Intel Xeon).", "r²SCAN single point (10 atoms, 375 k-points): 38 s on 16 vCPUs (Intel Xeon).", "Together these used 43 vCPU-minutes."]}}